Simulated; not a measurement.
{"formula": "YbTe", "space_group": "Fm-3m", "property": "the elastic constants, and the bulk, shear and Young's moduli", "method": {"name": "small strains, starting from the crystal as relaxed in vdW-DF3-opt2", "program": "VASP 6.6.1", "run_in": "vdW-DF3-opt2", "as_run": ["VASP strained the relaxed crystal, in vdW-DF3-opt2."], "in_general": "The cell is strained slightly along each independent direction, its atoms are relaxed, and the elastic constants are read from the stresses, in the ground state's own method and magnetic order. The moduli are Hill's means for a dense polycrystal at 0 K. They say how a perfect crystal gives at first, and nothing of when it yields or breaks. Our DFT code, VASP or ABINIT gives the forces and stresses, and our own scripts fit the constants to them. Outside our DFT code they also relax the atoms, and they correct VASP's stress for its cutoff."}, "notes": ["VASP strained the relaxed crystal, in vdW-DF3-opt2."], "structure": {"cell": {"a": 6.216}, "sites": [["Yb", "4a", 0, 0, 0], ["Te", "4b", 0.5, 0.5, 0.5]], "relaxed_in": "vdW-DF3-opt2", "starting_structure": "a measured one from the Crystallography Open Database"}, "values": {"bulk_modulus_in_GPa": 43, "shear_modulus_in_GPa": 30, "Young's_modulus_in_GPa": 74}, "notes_on_the_results": {"notes": ["Elastic constants in GPa (atoms relaxed under strains of about 2%): C₁₁ = 118, C₁₂ = 5.4, C₄₄ = 19.7.", "A polycrystal, by Hill's mean: bulk modulus 42.8 GPa, shear modulus 30.4 GPa, Young's modulus 73.8 GPa, Poisson's ratio 0.21."]}, "run_times": {"this_calculation": ["The learned potential PET-OMat, finite-difference Hessian to precondition DFT's relaxation, 2 runs (2 atoms): 1 s each on 4 vCPUs (AMD EPYC).", "VASP, vdW-DF3-opt2 relaxation in a fixed cell for the elastic constants, 2 runs (2 atoms, 19×19×19 k-mesh, 1 step): 1.9 to 2.2 min each on 16 vCPUs (AMD EPYC).", "Together these used 66 vCPU-minutes."]}}